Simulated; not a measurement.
{"formula": "MnPtS4", "space_group": "C2/m", "property": "a calculation that gave no result", "of": {"calculation": "the peeling of one layer"}, "method": {"name": "the peeling of one layer, for the crystal as relaxed in r²SCAN+rVV10", "program": "The DFT code for the ground state"}, "notes": ["Those differ slightly, which adds to the error of any difference between the runs, and can by itself fail a check.", "The remaining notes are on the crystal's structure and ground state.", "Without a U, the gap in r²SCAN+rVV10 of a compound with moments on an open d shell can be several times too narrow.", "r²SCAN+rVV10 can choose the wrong magnetic order, or give one to a crystal that really has none."], "structure": {"cell": {"a": 12.449, "b": 3.458, "c": 5.957, "beta": 118.3}, "sites": [["Mn", "2a", 0, 0, 0], ["Pt", "2d", 0, 0.5, 0.5], ["S", "4i", 0.117, 0, 0.4457], ["S", "4i", 0.3829, 0, 0.0453]], "relaxed_in": "r²SCAN+rVV10", "starting_structure": "a calculated one from the Alexandria database"}, "ground_state": {"method": "r²SCAN+rVV10", "program": "dft", "energy_above_hull_meV_per_atom": 28, "magnetic_order": "antiferromagnetic"}, "notes_on_the_results": {"notes": ["One of the crystal's layers was to be taken out into vacuum, but its magnetic electrons settled in another state than they have in the crystal, so the two energies can't be compared."]}, "run_times": {"this_calculation": ["r²SCAN+rVV10 single point, 2 runs (12 atoms, spin-polarised): 13 s (27 k-points, cell with vacuum) and 25 s (189 k-points) on 16 vCPUs (AMD EPYC).", "r²SCAN+rVV10 single point (12 atoms, 27 k-points, spin-polarised, cell with vacuum): 75 s on 16 vCPUs (AMD EPYC).", "Together these used 30 vCPU-minutes."]}}